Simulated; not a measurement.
{"formula": "Hf3Co6Si2", "space_group": "Im-3m", "property": "plasma frequency and Fermi velocity", "method": {"name": "r²SCAN", "program": "The DFT code and BoltzTraP2 26.3.1", "known_error": "In our tests on 28 metals, its plasma frequencies missed the measured ones by 13% in the median and were mostly too high, most of all in the magnets Fe and FeSn, at 1.7 and 2.6 times the measured."}, "notes": ["BoltzTraP2 interpolated the bands from 195 irreducible k-points. The sums over the Fermi surface are at 300 K, without spin–orbit coupling. The plasma frequency is Drude's, unscreened. All electrons are taken to have one mean free path λ, which isn't calculated. Correlations that make electrons heavier are left out.", "These are the figures of the magnetic order that is given, and can change much with that order.", "The remaining notes are on the crystal's structure and ground state.", "r²SCAN puts the magnetic metals Cr, Fe and Co too low in energy beside many of their compounds, so one that has been made can seem unstable, most of all where that element is among its competing phases.", "r²SCAN can give a metal moments that are too large, or that the real one lacks, and can choose the wrong order."], "structure": {"cell": {"a": 8.364}, "sites": [["Hf", "12e", 0.2805, 0, 0], ["Co", "24h", 0, 0.3403, 0.3403], ["Si", "8c", 0.25, 0.25, 0.25]], "relaxed_in": "r²SCAN", "starting_structure": "a calculated one from the Alexandria database"}, "values": {"plasma_frequency_eV": 2.0, "rms_fermi_velocity_1e5_m_per_s": 1.67, "resistivity_times_mean_free_path_1e-16_ohm_m2": 24.3, "spin_polarisation_of_current_percent": 33}, "ground_state": {"method": "r²SCAN", "program": "dft", "energy_above_hull_meV_per_atom": 52, "magnetic_order": "ferromagnetic"}, "notes_on_the_results": {"notes": ["The mean plasma frequency is 1.63 eV for the majority spin and 1.16 eV for the minority spin, which add in squares. In these sums the two spins have 0.22 and 0.51 states per eV and atom, with root-mean-square velocities of 2.50 and 1.15 × 10⁵ m/s. With one relaxation time, the current's spin polarisation is 33%, in favour of the majority spin."]}, "run_times": {"this_property": ["r²SCAN single point with band energies, 10 runs (22 atoms, 8×8×8 k-mesh, spin-polarised): from 43 s (bands at 20 k-points) to 2.0 min (bands at 160 k-points) on 16 vCPUs, summing to 14 min.", "BoltzTraP2, band interpolation and Boltzmann transport, 4 runs (22 atoms): from 5 s (25 bands, 20 irreducible k-points) to 7 s (26 bands, 195 irreducible k-points) on 4 vCPUs (AMD EPYC), summing to 24 s.", "Together these used 3.8 vCPU-hours."]}}